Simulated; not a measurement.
{"formula": "Cs2MnBr5", "space_group": "P4/mmm", "property": "orbital make-up of the electronic states", "method": {"name": "r²SCAN+U+rVV10 (U = 1.7 eV on Mn), with Löwdin's projections of the states", "program": "our DFT code", "known_error": "In our tests on eleven compounds of Cr to Ni, VASP's U, which acts on other orbitals than our DFT code's, gave the d states 1 to 9 points more of the valence edge, in one made the lowest empty state another band's, and moved the d states' centre up by up to 0.4 eV and the anion's p down by up to 0.6 in the five where those were compared, while another choice of orbitals often changes a share by 10 to 60% of itself."}, "notes": ["Our DFT code projects the states on free atoms' orbitals, made orthogonal by Löwdin's method, and our own script averages over energy, so counts and shares are approximate.", "A shell's centre is the mean energy of the middle 80% of its filled states, over all its element's atoms, and its marks are the means around their 10% and 90% points. Its count includes its share of the bonds, so a formally empty shell has one too.", "Energies are from the valence-band top, and states are counted down to −12 eV, or −17 for Cs 5p and Br 4p. A shell may have gaps between its marks, so its centre is a mean and needn't be a level. Weight in a distant band can pull a mark far out, and the centre too.", "The U lowers the filled states of the shell that it acts on and raises the empty ones, so these figures depend on its size.", "The shares of the highest filled and the lowest empty state are means over any states that are degenerate with them. Those within 0.3 eV can differ, since a flatter band nearby can outweigh that state.", "The rest of the states lies in shells that aren't named, such as most elements' outer s, or in no orbital, as between the atoms. Most metals' empty p shells aren't projected on, so their neighbours' counts and shares take in part of that weight.", "The empty d shell of Cs isn't projected on, so the other atoms' shares take in part of that weight.", "These states are calculated without spin–orbit coupling, which would split Br 4p and Cs 5p.", "The remaining notes are on the crystal's structure and ground state.", "In our tests on five chlorides and bromides, the gap in r²SCAN with a U was up to 1.5 eV too narrow.", "r²SCAN+U+rVV10 can choose the wrong magnetic order, or give one to a crystal that really has none."], "caution": "The crystal's structure or ground state is in some doubt; see the notes after the results.", "structure": {"cell": {"a": 7.379, "c": 5.446}, "sites": [["Cs", "2e", 0, 0.5, 0.5], ["Mn", "1a", 0, 0, 0], ["Br", "1b", 0, 0, 0.5], ["Br", "4j", 0.2396, 0.2396, 0]], "relaxed_in": "r²SCAN+U+rVV10 (U = 1.7 eV on Mn)", "starting_structure": "a calculated one, made by putting other elements into a structure from the Materials Project or the Crystallography Open Database and relaxing it with the learned potential PET-OMat"}, "values": {"filled_shells": {"Cs 5p": {"electrons_per_atom": 6.0, "centre_eV": -6.87, "lower_mark_eV": -7.0, "upper_mark_eV": -6.8}, "Mn 3d": {"electrons_per_atom": 5.1, "centre_eV": -3.72, "lower_mark_eV": -4.3, "upper_mark_eV": -1.5}, "Br 4p": {"electrons_per_atom": 5.6, "centre_eV": -1.53, "lower_mark_eV": -3.3, "upper_mark_eV": -0.5}}, "shares_within_0.3_eV_of_the_valence_band_top_percent": {"Br 4p": 91, "Mn 3d": 7, "the rest": 2}, "shares_within_0.3_eV_of_the_conduction_band_bottom_percent": {"Br 4p": 70, "Mn 3d": 28, "the rest": 2}, "shares_of_the_highest_filled_state_percent": {"Br 4p": 100}, "shares_of_the_lowest_empty_state_percent": {"Br 4p": 68, "Mn 3d": 30, "the rest": 2}}, "ground_state": {"method": "r²SCAN+U+rVV10", "program": "our DFT code", "energy_above_hull_meV_per_atom": 36, "magnetic_order": "antiferromagnetic"}, "notes_on_the_results": {"notes": ["The highest energy at which Cs 5p holds most of the states is −6.74 eV, and the next band begins 2.35 eV above that.", "The remaining notes are on the crystal's structure and ground state.", "The electrons with a U may settle in several states, and this is the lowest that a search found in this cell."]}, "run_times": {"this_property": ["Our DFT code, r²SCAN+U+rVV10 single point with density of states (16 atoms, 4×4×4 k-mesh, 8×8×8 k-mesh for the density of states, spin-polarised): 82 s on 16 vCPUs (Intel Xeon)."]}}